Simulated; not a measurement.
{"formula": "Ag3TaSe2S2", "space_group": "Cmm2", "property": "relaxed structure and formation energy", "method": {"name": "r²SCAN+rVV10", "program": "dft", "known_error": "On compounds with a large volume per atom in our tests, it missed measured formation enthalpies by 0.06 eV per atom and volumes by 1.7% on average. Its competing phases and elements may have used any of our builds. Put on one zero, their energies agreed within 0.13 meV per atom in nine of ten, but about one magnetic run in fifty ended in another state."}, "notes": ["A learned potential took the relaxation's first steps, and DFT finished it. No distortion of lower symmetry was looked for, except any that an order of spins or orbitals brings, so the crystal may be unstable against one.", "The values with spin–orbit coupling rest on a further run, with no atom moved. All the others leave it out.", "The hull is built from a list of measured and predicted phases of these elements, in the same method. Most of those were relaxed by a learned potential and then loosely by DFT, which in a few left the potential's cell as it was.", "In our tests the cohesive energies of 22 transition metals missed by 0.4 eV per atom on average, and a compound carries its elements' errors in proportion.", "A label such as Ag1 counts that element's sites, in the structure's order.", "The formation energy is relative to fcc Ag, bcc Ta, trigonal Se and orthorhombic S₈.", "Our list of phases has no other structure of this formula, so none was compared.", "r²SCAN+rVV10 puts Cu's and Ag's filled d levels too high, so such a compound's gap is typically 0.6 to 1.1 eV too narrow, and can close."], "structure": {"cell": {"a": 8.367, "b": 8.825, "c": 6.077}, "sites": [["Ag", "2a", 0, 0, 0], ["Ag", "4c", 0.25, 0.25, 0.4994], ["Ta", "2a", 0, 0, 0.5006], ["Se", "4d", 0.2437, 0, 0.7333], ["S", "4e", 0, 0.2138, 0.2773]], "relaxed_in": "r²SCAN+rVV10", "before_relaxation": {"source": "a guess, made by putting other elements into another crystal's structure, and relaxing or resizing it with learned potentials", "space_group": "Cmm2", "cell": {"a": 8.568, "b": 8.894, "c": 6.165}, "sites": [["Ag", "2a", 0, 0, 0], ["Ag", "4c", 0.25, 0.25, 0.4956], ["Ta", "2a", 0, 0, 0.499], ["Se", "4d", 0.2367, 0, 0.7279], ["S", "4e", 0, 0.2119, 0.2803]]}}, "values": {"formation_energy_eV_per_atom": -0.474, "energy_above_hull_meV_per_atom": 53, "cohesive_energy_eV_per_atom": 4.15, "band_gap_eV": 1.88, "gap_is_direct": false, "least_direct_gap_eV": 2.39, "density_g_per_cm3": 5.38, "volume_Å3_per_atom": 28.04, "magnetic_order": "none", "formation_energy_with_spin_orbit_eV_per_atom": -0.471, "band_gap_with_spin_orbit_eV": 1.87, "least_direct_gap_with_spin_orbit_eV": 2.35, "dimensions_of_bonding": 3, "is_polar": true, "nearest_neighbours_Å": {"Ta–S": 2.32, "Ta–Se": 2.48, "Ag–S": 2.51}, "neighbours": {"Ag1": "2 S at 2.53 Å, 2 Se at 2.60 Å and 2 Ta at 3.03 and 3.04 Å [AgS₂Se₂ tetrahedron, angles 96 to 114°]", "Ag2": "2 S at 2.51 Å, 2 Se at 2.62 Å and 2 Ta at 3.04 Å [AgS₂Se₂ tetrahedron, angles 100 to 115°]", "Ta": "2 S at 2.32 Å, 2 Se at 2.48 Å and 6 Ag (1 at 3.03 and 5 at 3.04 Å) [TaS₂Se₂ tetrahedron]", "Se": "1 Ta at 2.48 Å and 3 Ag (1 at 2.60 and 2 at 2.62 Å)", "S": "1 Ta at 2.32 Å and 3 Ag (2 at 2.51 and 1 at 2.53 Å)"}, "lowest_mixture_of_other_formulas": [{"formula": "Ag2Se", "space_group": "P2_12_12_1", "share_of_atoms": 0.438, "formation_energy_eV_per_atom": -0.125, "structure_is_from": "the Materials Project"}, {"formula": "AgTa4S8", "space_group": "P6_3/mmc", "share_of_atoms": 0.406, "formation_energy_eV_per_atom": -1.131, "structure_is_by_analogy": true}, {"formula": "AgSe2", "space_group": "Pa-3", "share_of_atoms": 0.156, "formation_energy_eV_per_atom": -0.088, "structure_is_by_analogy": true}], "energy_above_that_mixture_meV_per_atom": 53}, "notes_on_the_results": {"notes": ["Through its 2 Se and 2 S, each Ag shares edges with 2 Ta, and corners with 8 Ag (Ag–S/Se–Ag 111 to 117°). Through its 2 Se and 2 S, Ta shares edges with 6 Ag.", "The relaxed crystal is itself among the listed phases, one built by analogy with a form of Cu₃TaSe₂S₂.", "No moments survive from a start with parallel spins.", "The band gap is indirect, from the zone-boundary point k = (0, 1, 0.5) to Γ. The least direct gap lies at the zone-boundary point k = (0, 1, 0.5). Here k is in the reciprocal axes of the conventional cell."]}, "run_times": {"relaxation_and_ground_state": ["The learned potential PET-MAD, first guess at the structure, which DFT may not use (8 atoms): 14 s on 4 vCPUs (AMD EPYC).", "r²SCAN+rVV10 single point, 3 runs (8 atoms): from 10 s (36 k-points, spin-polarised) to 16 s (180 k-points) on 4 vCPUs (AMD EPYC), summing to 38 s.", "r²SCAN+rVV10 relaxation (8 atoms, 36 k-points, 6 steps): 23 s on 4 vCPUs (AMD EPYC).", "r²SCAN+rVV10 single point with band energies, 3 runs (8 atoms, 48 k-points): from 12 s (bands at 7 k-points) to 16 s (bands at 25 k-points) on 4 vCPUs (AMD EPYC), summing to 43 s.", "r²SCAN+rVV10+SOC single point with band energies (8 atoms, 32 k-points, bands at 9 k-points): 11 s on 16 vCPUs (AMD EPYC).", "Together these used 11 vCPU-minutes."]}}